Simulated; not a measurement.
{"step": "Ti(N(CH3)2)2Cl2* + H* → Ti(N(CH3)2)2Cl* + HCl*", "covered_by": "H*, 24 in the cell, or 17.1 a nm²", "face": "Al₃Ti(110)", "about": "Part of a network of reactions for the thermal atomic layer deposition of Al3Ti on itself. The slab was cut from the crystal at rev-vdW-DF2's lattice (a = 3.833, c = 8.610 Å), and is 8.1 Å thick, with its lowest 57% of atoms held and Al outermost. In rev-vdW-DF2 it had the lowest surface energy of 23 endings of 9 low-index faces that aren't polar, each in its smallest cell, at chemical potentials midway between those of the film's equilibria with its two neighbouring solids. In rev-vdW-DF2's tests of this slab with Cl, CO and an adatom, a finer k-mesh than the energies' moved an energy of adsorption by up to 0.03 eV (1.9%), a wider cell (where the site was the same) by 0.007 eV (0.5%), and more held layers by 0.07 eV (4.5%), where the percentages are of those energies' mean size.", "method": "Plane-wave PAW DFT in our DFT code. rev-vdW-DF2 made the structures and vibrations, from starts that learned potentials proposed, and r²SCAN+rVV10, optB88-vdW and RPBE are single points on those structures. optB88-vdW is close kin to rev-vdW-DF2, so their agreement shows little. RPBE has no dispersion, so it binds large fragments too weakly, to the slab and to each other. A star marks what is adsorbed. Energies are electronic, with no zero-point energy unless they say so. PET-MAD ran with D3 dispersion. The slab is Al66Ti18, with its lowest 48 atoms held, in a cell of 1.40 nm² by 25 Å, with a dipole correction. Its k-mesh is 2×2 shifted for structures and 3×3 shifted for energies, which are extrapolated from a Gaussian smearing of 0.2 eV. Each energy had a search for lower electronic states. rev-vdW-DF2's also tested for a magnet, and the other methods have spin only where it found one. In a bond or a structure the slab's atoms are marked (s) and the layer's (l), and z is from the slab's highest atom under the layer alone. Atoms count as bonded within 1.22 times the sum of their covalent radii plus 0.1 Å, and hollows of different stacking aren't told apart. Wavenumbers are with the slab held still, so by the reduced mass the stretch of a bond to one of its atoms is too low, by up to about half where that atom is much the lighter. The layer is held still too, so the stretch of a heavy atom's bond to one of its light atoms can be several times too low. The layer's copies are spectators, and whatever the equation names is added to them. Every structure has that same count, which stay whole on the slab but are arranged anew, and its energy is taken against the layer alone, as its own search arranged it, which needn't be the lowest way. What is added can squeeze the spectators into the rest of a small cell, which can cost more than on a wide face at this coverage. Only a metal atom that is added, bare or in a complex, may bond to spectators, and not if one of its ligands is their like. Any other bond to one counts as another species, and so as another step. Whether such a layer would form, or last at a process's temperature, isn't tested here. Each reactant and product is at its lowest found, in a cell of its own with the whole layer. But Ti(N(CH3)2)2Cl2* was sought by landing the free molecule, so a lower form may lie behind a barrier. A path may pass through such a form, and the values still count from the given one.", "the_layer_alone_in_rev-vdW-DF2": {"copies_by_their_bonds": {"H to 2 Al": 11, "H to 1 Al and 1 Ti": 8, "H to 2 Al and 1 Ti": 5}}, "search": "The learned potential PET-MAD began 18 scans and 40 guesses with the bonds half made, tried tops in 112 further arrangements of the spectators, and refined the lowest. Another search began from a low pose of Ti(N(CH3)2)2Cl2* that DFT had relaxed. DFT tried only the lowest few paths, and a lower one may exist. Moves between sites, of the spectators too, are taken to be faster than the step.", "known_errors": ["Against 15 barriers of small molecules on Ru, Rh, Ir and NiAl, derived from measurements (three are those of functionals that match molecular beams, one of them RPBE), the mean absolute error was 0.41 eV (46% of the mean size) in rev-vdW-DF2, 0.50 (55%) in r²SCAN+rVV10, 0.35 (39%) in optB88-vdW and 0.16 (18%) in RPBE. On average rev-vdW-DF2 put the 7 from the gas 0.56 eV (77%) too low, the 5 splittings on the surface 0.29 eV (31%) too low and the 3 recombinations 0.28 eV (22%) too high. In rev-vdW-DF2, 29 differences between them of over 0.2 eV (0.87 on average) were 58% off, and 86% had the right sign. So rev-vdW-DF2 missed our pass mark (0.2 eV and 25%, with differences under 50% off and 85% right in sign). RPBE met it. Trends between faces are barely tested. No measured case had a halogen, a precursor or a large ligand, or was on Mo or a silicide.", "In all 26 whole reactions that were checked against tabulated enthalpies (of metal halides, carbonyls and RuO₄), all four methods put the way from the gaseous precursor to the film too far uphill, by a mean 1.6 to 1.9 eV a molecule (47% to 57% of the mean size). Their spread doesn't show this error, and how it's shared among the steps is unknown.", "That check is of clean faces. Among spectators only two values were checked, water's binding among O on Ru and CO's barrier to burning among O on Rh (with 0.44 of a layer, against the measured 0.5), and the mean absolute error was 0.18 eV (20% of the mean size) in rev-vdW-DF2, 0.33 (37%) in r²SCAN+rVV10, 0.18 (21%) in optB88-vdW and 0.27 (30%) in RPBE. These are too few for a pass.", "A lower arrangement may exist. A fragment that is no step's reactant has seldom had such a start.", "Of 161 random states and tops on covered faces, a search twice as long from another seed found one lower by over 0.1 eV for 29 (18%), by 1.12 eV at most, and only a higher one for 25. It found one for 1 of the 2 that had none.", "In 14 random cases with no spin in the narrower cells, VASP's r²SCAN+rVV10 gave the saddles' heights over their two ends within 0.008 eV of this program's on average (1.0% of their mean size), and 0.04 eV at worst."], "outcome": "On the lowest proposed path DFT couldn't converge this step's saddle, so the barrier is only an estimate, which may be too high or too low. The top is no stationary point: DFT relaxed it with its reacting coordinates held where PET-MAD's path was highest, and with springs on any other bond within the adsorbate that was about to part. Its distances from the slab were held too, as a first relaxation slid away from that point or was otherwise unsound. ", "top_above_the_reactants_eV": {"clean": {"rev-vdW-DF2": 1.87, "r²SCAN+rVV10": 1.98, "optB88-vdW": 1.9, "RPBE": 1.59}}, "in_rev-vdW-DF2": {"apart": {"Ti(N(CH3)2)2Cl2*": "Ti to 2 Al; N to 1 Al; Cl to 1 Al", "H*": "H to 2 Al"}, "at_the_top": {"bonds_to_the_slab_Å": {"Ti1–Al(s)": [2.64, 2.79], "N15–Al(s)": [2.0]}, "own_bonds_Å": {"Ti1–N6": 1.9, "C2–N6": 1.47, "N6–C7": 1.46, "Ti1–N15": 2.06, "C11–N15": 1.47, "N15–C16": 1.47, "Ti1–Cl20": 2.26, "Cl21–H22": 1.47}, "bader_charge_e": -0.41, "bader_charges_e": {"Ti1": 1.52, "C2": 0.31, "N6": -1.09, "C7": 0.33, "C11": 0.32, "N15": -1.33, "C16": 0.28, "Cl20": -0.64, "Cl21": -0.44}, "work_function_eV": {"the_layer_alone": 4.11, "with_it": 3.76}, "wavenumbers_cm-1": "223i 42 51 57 68 82 92 102 114 122 133 154 178 189 212 221 223 259 278 287 297 323 333 399 424 441 509 563 641 898 928 949 1021 1024 1047 1067 1100 1108 1111 1121 1207 1226 1375 1390 1401 1407 1409 1419 1427 1431 1435 1437 1451 1453 2847 2876 2890 2895 2911 2919 2934 2946 2996 3023 3023 3038", "to_the_nearest_spectators_Å": ["Ti1–H(l) 2.07", "H8–H(l) 2.10", "H8–H(l) 2.23"]}}, "notes_on_the_results": {"doubts": ["Another path has a saddle in rev-vdW-DF2, at +1.03 eV from this top."]}, "run_times": ["a search for a fragment's layers with the learned potential PET-MAD (117 atoms): 3,284 s on 16 vCPUs (AMD EPYC).", "anneals by molecular dynamics, and relaxations with a learned potential, and not DFT (108 atoms): 107 s on one shared H100.", "relaxations with a learned potential, and not DFT (108 atoms): 2 s on one shared H100.", "rev-vdW-DF2 relaxation of a slab in our DFT code, 5 runs (108 atoms): 65 to 262 s each on 16 vCPUs (AMD EPYC, Intel Xeon).", "rev-vdW-DF2 single point on a slab in our DFT code, with a search for lower electronic states, 4 runs (108 to 130 atoms): 61 to 508 s each on 16 vCPUs (AMD EPYC, Intel Xeon).", "a search for a fragment's poses with the learned potential PET-MAD (105 atoms): 1,803 s on 16 vCPUs (Intel Xeon).", "a search for a step's saddles with the learned potential PET-MAD, 3 runs (106 to 130 atoms): 3,092 to 4,435 s each on 16 vCPUs (AMD EPYC, Intel Xeon).", "a search for a fragment's poses among spectators with the learned potential PET-MAD (129 atoms): 1,582 s on 16 vCPUs (Intel Xeon).", "rev-vdW-DF2 search for a saddle and its ends in our DFT code, with the learned potential PET-MAD choosing the steps, 2 runs (130 atoms): 1,869 to 5,556 s each on 16 vCPUs (Intel Xeon).", "r²SCAN+rVV10 single point on a slab in our DFT code, with a search for lower electronic states, 2 runs (108 to 130 atoms): 105 to 323 s each on 16 vCPUs (AMD EPYC, Intel Xeon).", "optB88-vdW single point on a slab in our DFT code, with a search for lower electronic states, 2 runs (108 to 130 atoms): 43 to 50 s each on 16 vCPUs (AMD EPYC).", "RPBE single point on a slab in our DFT code, with a search for lower electronic states, 2 runs (108 to 130 atoms): 63 to 122 s each on 16 vCPUs (Intel Xeon).", "rev-vdW-DF2 relaxation of a held top in our DFT code, with the learned potential PET-MAD choosing the steps (130 atoms): 267 s on 16 vCPUs (Intel Xeon).", "rev-vdW-DF2 force constants of an adsorbate by finite differences in our DFT code, 4 runs (130 atoms): 511 to 1,000 s each on 16 vCPUs (AMD EPYC, Intel Xeon)."]}